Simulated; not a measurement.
{"material": "amorphous Zn₆₉Mg₁₇In₁₄ oxide", "family": "amorphous oxide semiconductors", "design": {"base": "Zn", "second": "In", "second_percent": 14, "third": "Mg", "third_percent": 17, "fourth": null, "fourth_percent": 0}, "nominal_atomic_percent": {"In": 6.76, "Mg": 8.21, "O": 51.69, "Zn": 33.33}, "method": "One cell of this glass, which learned potentials quenched from the melt and DFT then relaxed. One cell's values scatter about the glass's. Springs kept the hot anions from pairing. So fast a quench leaves more disorder than a real glass has, and the composition may really crystallise or unmix. VASP then calculated the cells in r²SCAN+rVV10 at one k-point, without spin. A cell counts as relaxed if no force is over 0.15 eV/Å. A learned potential proposes how the ions follow a strain or a field, and directions in which it slides are pinned. That can leave one cell's modulus a fifth too high. The moduli are Voigt's averages, an upper bound. Neighbours are counted within 1.32 times the cation's usual distance to its three nearest anions, and their means are over the cations. The mean bond length averages each kind of bond's median. The formation energy is from the elements' crystals and molecules, whose runs had their own cutoff and k-meshes, with no correction. The electrons' responses are plain r²SCAN's. The spectrum is of independent electrons on a finer mesh, with the empty bands raised by HSE06's shift. Tauc's line is fitted where α is 30,000 to 200,000 per cm, and no gap is given where it ends well below the cells' lowest transitions. The index is at 633 nm, from ε∞ in a finite field, with that spectrum's dispersion.", "check_against_measurements": {"summary": "Against measurements on dense films and bulk glasses of oxides and oxynitrides, this method's mean error, and its root-mean-square error in a change, were: density 1% low and 5% (45 cases); Young's modulus 18% low and 21% (29 cases); index 1% high and 3% (34 cases); dielectric constant κ 3% low and 37% (76 cases); Tauc gap 13% low and 23% (31 cases, and 1 with no value). Over amorphous materials of all sorts, they were 1% high and 2% for 50 bond lengths, and 1% high and 13% for 53 coordination numbers. No formation energy or thermal conductivity was compared.", "properties": {"density": {"bar": "met", "least_change_taken_as_resolved": "12%"}, "Young's modulus": {"bar": "missed, with an error in a change of 21% (23% among films), against a bar of 11% and 64% for predicting no change", "least_change_taken_as_resolved": "26%"}, "refractive index": {"bar": "missed, with an error in a change of 4.1% among films, against a bar of 3.5% and 19% for predicting no change", "least_change_taken_as_resolved": "7%"}, "dielectric constant κ": {"bar": "missed, with an error in a change of 37% (45% among films), against a bar of 15% and 90% for predicting no change", "least_change_taken_as_resolved": "57%"}, "mean bond length": {"bar": "missed, with an error in a change of 2.7% among films, against a bar of 2% and 22% for predicting no change", "least_change_taken_as_resolved": "4%"}, "mean coordination number": {"bar": "missed, with an error in a change of 13% (15% among films), against a bar of 10% and 69% for predicting no change", "least_change_taken_as_resolved": "17%"}}}, "atoms_in_the_cell": {"In": 8, "Mg": 8, "O": 53, "Zn": 33}, "density_g_per_cm3": 5.545, "youngs_modulus_gpa": 98.744, "mean_coordination": 4.367, "mean_bond_length_angstrom": 2.01, "formation_energy_ev_per_atom": -1.793, "bulk_modulus_gpa": 98.922, "shear_modulus_gpa": 37.021, "failures": [], "structure_from_the_learned_potential": {"cubic_cell_side_angstrom": 10.769, "positions_angstrom": {"In": [[3.944, 2.829, 3.228], [4.923, 5.492, 8.592], [6.389, 5.821, 1.089], [8.843, 10.197, 3.773], [7.456, 2.291, 5.818], [1.397, 8.663, 0.678], [3.266, 5.812, 2.185], [8.996, 5.711, 4.004]], "Mg": [[10.072, 0.43, 0.635], [7.134, 8.132, 9.398], [4.267, 8.39, 10.314], [10.437, 3.616, 8.058], [1.183, 0.276, 3.257], [9.928, 9.032, 8.946], [6.594, 0.105, 9.122], [4.957, 3.868, 6.094]], "O": [[2.398, 1.669, 3.805], [1.179, 2.631, 8.953], [4.134, 2.051, 10.141], [6.006, 0.844, 7.435], [9.173, 2.042, 7.077], [7.436, 7.572, 0.506], [10.492, 0.094, 9.505], [7.22, 0.525, 4.665], [8.375, 3.56, 4.33], [8.366, 7.044, 8.354], [3.705, 2.506, 6.772], [1.3, 0.567, 6.577], [6.535, 8.356, 5.843], [8.083, 9.725, 8.601], [8.862, 4.202, 9.082], [1.188, 6.455, 5.187], [10.628, 4.549, 3.226], [5.157, 1.393, 1.946], [0.665, 3.559, 6.251], [3.097, 4.65, 8.766], [4.683, 5.743, 6.491], [3.022, 4.654, 4.022], [4.76, 4.31, 1.921], [5.73, 9.812, 10.462], [7.231, 3.539, 1.384], [6.691, 3.891, 7.194], [6.98, 5.96, 3.215], [0.362, 5.549, 8.44], [9.509, 7.691, 3.199], [2.056, 4.767, 0.575], [4.397, 10.616, 4.993], [4.618, 7.002, 1.03], [3.334, 9.559, 1.053], [3.055, 10.527, 8.826], [0.552, 10.24, 1.656], [6.092, 9.18, 2.939], [6.063, 4.628, 10.05], [2.45, 7.755, 9.803], [10.321, 8.022, 10.556], [9.518, 5.58, 0.737], [1.439, 9.397, 4.326], [0.441, 8.479, 7.572], [8.334, 10.607, 1.717], [3.262, 8.159, 6.568], [9.675, 2.261, 1.225], [1.495, 7.022, 2.08], [4.071, 7.409, 3.878], [5.628, 2.969, 4.542], [10.254, 1.075, 4.022], [9.094, 6.185, 6.012], [9.34, 9.423, 5.599], [5.347, 7.514, 8.841], [7.567, 1.586, 9.918]], "Zn": [[6.124, 7.522, 4.083], [8.39, 8.072, 6.565], [8.993, 0.8, 8.516], [0.438, 9.656, 6.017], [9.756, 2.747, 3.111], [7.655, 1.606, 1.173], [2.324, 8.824, 8.116], [5.379, 3.076, 0.495], [9.697, 6.207, 9.62], [3.147, 6.368, 5.397], [1.863, 5.938, 9.611], [2.208, 3.502, 7.43], [10.71, 1.764, 5.809], [2.957, 1.092, 5.598], [5.079, 7.75, 6.92], [3.259, 9.069, 4.858], [8.076, 5.311, 7.443], [6.727, 3.908, 3.26], [6.909, 9.355, 1.196], [9.232, 7.517, 1.314], [4.188, 1.213, 8.185], [1.179, 4.497, 4.661], [0.657, 7.716, 3.74], [5.619, 0.299, 3.477], [1.351, 0.719, 8.614], [7.155, 3.217, 8.998], [0.473, 5.299, 1.537], [6.092, 10.288, 6.039], [8.997, 3.785, 0.276], [0.212, 6.639, 6.841], [4.229, 0.37, 0.418], [4.328, 8.572, 2.313], [2.546, 3.255, 10.2]]}}, "structure_relaxed_by_dft": {"cubic_cell_side_angstrom": 10.724, "positions_angstrom": {"In": [[3.923, 2.807, 3.189], [4.949, 5.428, 8.513], [6.382, 5.795, 1.078], [8.814, 10.108, 3.748], [7.39, 2.263, 5.819], [1.392, 8.626, 0.668], [3.267, 5.803, 2.201], [8.964, 5.684, 3.99]], "Mg": [[10.021, 0.425, 0.629], [7.091, 8.098, 9.356], [4.257, 8.328, 10.271], [10.379, 3.586, 8.027], [1.167, 0.271, 3.236], [9.882, 8.978, 8.914], [6.559, 0.109, 9.065], [4.895, 3.874, 6.01]], "O": [[2.364, 1.676, 3.764], [1.168, 2.625, 8.927], [4.134, 2.055, 10.07], [6.017, 0.882, 7.372], [9.122, 2.047, 7.062], [7.412, 7.544, 0.497], [10.461, 0.07, 9.472], [7.211, 0.517, 4.627], [8.341, 3.539, 4.347], [8.324, 7.012, 8.329], [3.673, 2.518, 6.722], [1.291, 0.573, 6.563], [6.516, 8.322, 5.825], [8.047, 9.682, 8.569], [8.817, 4.186, 9.045], [1.168, 6.425, 5.16], [10.581, 4.529, 3.213], [5.127, 1.381, 1.909], [0.638, 3.548, 6.227], [3.102, 4.643, 8.721], [4.669, 5.739, 6.433], [3.035, 4.623, 4.033], [4.745, 4.294, 1.915], [5.699, 9.757, 10.393], [7.205, 3.507, 1.388], [6.611, 3.896, 7.179], [6.961, 5.93, 3.198], [0.363, 5.5, 8.417], [9.44, 7.71, 3.209], [2.069, 4.745, 0.601], [4.381, 10.596, 4.964], [4.616, 6.978, 1.034], [3.312, 9.522, 1.044], [3.08, 10.496, 8.799], [0.516, 10.167, 1.664], [6.083, 9.143, 2.94], [6.056, 4.604, 10.015], [2.446, 7.726, 9.762], [10.287, 7.964, 10.506], [9.446, 5.552, 0.765], [1.437, 9.372, 4.312], [0.434, 8.432, 7.553], [8.303, 10.55, 1.698], [3.241, 8.14, 6.54], [9.655, 2.248, 1.217], [1.49, 6.995, 2.076], [4.051, 7.377, 3.857], [5.599, 2.916, 4.513], [10.204, 1.048, 4.003], [9.049, 6.157, 5.989], [9.299, 9.4, 5.602], [5.326, 7.455, 8.807], [7.535, 1.565, 9.884]], "Zn": [[6.103, 7.477, 4.075], [8.363, 8.043, 6.555], [8.969, 0.785, 8.478], [0.445, 9.612, 6.006], [9.711, 2.725, 3.105], [7.612, 1.585, 1.186], [2.312, 8.797, 8.089], [5.364, 3.06, 0.49], [9.646, 6.167, 9.591], [3.112, 6.358, 5.392], [1.864, 5.915, 9.577], [2.185, 3.525, 7.398], [10.644, 1.752, 5.778], [2.924, 1.097, 5.564], [5.056, 7.73, 6.897], [3.254, 9.046, 4.829], [8.021, 5.291, 7.404], [6.708, 3.877, 3.256], [6.869, 9.316, 1.183], [9.199, 7.502, 1.318], [4.185, 1.252, 8.127], [1.183, 4.461, 4.638], [0.65, 7.697, 3.727], [5.616, 0.314, 3.45], [1.361, 0.72, 8.592], [7.121, 3.19, 8.961], [0.467, 5.278, 1.524], [6.079, 10.242, 5.988], [8.955, 3.754, 0.276], [0.207, 6.597, 6.823], [4.196, 0.36, 0.363], [4.318, 8.56, 2.306], [2.543, 3.256, 10.158]]}}, "run_times": ["melt and quench on the learned potential PET-MAD-S 1.6 (with VASP's single points, to correct its pressure), 6 runs (97 to 102 atoms): 3,188 to 5,208 s each on 16 vCPUs (AMD EPYC).", "r²SCAN+rVV10 relaxation in VASP, 6 runs (97 to 102 atoms): 726 to 2,713 s each on 16 vCPUs (AMD EPYC, Intel Xeon).", "r²SCAN response to a field in VASP, 4 runs (97 to 102 atoms): 1,157 to 3,933 s each on 16 vCPUs (AMD EPYC, Intel Xeon).", "r²SCAN+rVV10 force constants in VASP, 4 runs (97 to 102 atoms): 1,664 to 3,235 s each on 16 vCPUs (AMD EPYC).", "r²SCAN+rVV10 elastic constants in VASP, 6 runs (97 to 102 atoms): 2,307 to 4,370 s each on 16 vCPUs (AMD EPYC, Intel Xeon).", "HSE06 levels in VASP, 4 runs (97 to 102 atoms): 282 to 364 s each on 16 vCPUs (AMD EPYC, Intel Xeon).", "r²SCAN optical spectrum in VASP, 4 runs (97 to 102 atoms): 1,253 to 2,538 s each on 16 vCPUs (AMD EPYC, Intel Xeon).", "r²SCAN response to a field in VASP (again, by damped steps, as the Born charges had missed their sum rule) (102 atoms): 3,817 s on 16 vCPUs (AMD EPYC)."]}